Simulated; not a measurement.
{"formula": "YCl3", "space_group": "C2/m", "property": "relaxed structure and ground state", "method": {"name": "PBEsol", "program": "dft", "in_general": "The crystal is relaxed with density functional theory in a plane-wave PAW code, using PBEsol, a GGA functional, with spin. DFT starts from a learned potential's guess (PET-MAD or PET-OMat) where that lies near the starting structure, and from the starting structure too where the guess goes far. A few collinear magnetic orders are tried wherever a moment survives, and the relaxation keeps the starting symmetry unless such an order lowers it. All this is at 0 K, for perfectly ordered crystals, without zero-point energy, spin–orbit coupling, a Hubbard U or long-range dispersion forces."}, "structure": {"cell": {"a": 6.874, "b": 11.884, "c": 6.753, "beta": 109.01}, "sites": [["Y", "4g", 0, 0.1666, 0], ["Cl", "4i", 0.201, 0, 0.2336], ["Cl", "8j", 0.24, 0.1857, 0.7683]], "relaxed_in": "PBEsol", "starting_structure": "a measured one from the Crystallography Open Database", "before_relaxation": {"space_group": "C2/m", "cell": {"a": 6.92, "b": 11.94, "c": 6.44, "beta": 111}, "sites": [["Y", "4g", 0, 0.166, 0], ["Cl", "4i", 0.211, 0, 0.247], ["Cl", "8j", 0.229, 0.179, 0.76]]}}, "values": {"volume_Å3_per_atom": 32.6, "density_g_per_cm3": 2.49, "formation_energy_eV_per_atom": -2.36, "band_gap_eV": 4.85, "least_direct_gap_eV": 4.92, "magnetic_order": "none"}, "measured": ["Measured at an unlisted temperature: a = 6.920 Å, b = 11.940 Å, c = 6.440 Å and β = 111.00° (Templeton and Carter, Journal of Physical Chemistry 58, 940, 1954; COD 1528118). The relaxed volume is 5.0% larger. In the measured cell, the relaxed fractional coordinates put every atom within 0.11 Å of its measured place."], "notes_on_the_results": {"notes": ["Relaxed YCl₃: space group C2/m, 8 atoms in the primitive cell, 32.60 Å³ per atom, 2.49 g/cm³", "Neighbours: Y has 6 Cl at 2.63 Å [YCl₆ octahedron, angles 82 to 97°]. Cl1 has 2 Y at 2.63 Å (98° apart). Cl2 has 2 Y at 2.63 Å (98° apart). The shortest Y–Y distance is 3.96 Å.", "The strongest bonds, judged by their lengths, form layers, and the shortest contact between those is Cl–Cl at 3.98 Å.", "Formation energy: −2.360 eV per atom, from hcp Y (space group P6_3/mmc) and Cl₂ molecules.", "Magnetism: no moments survive from a start with parallel spins.", "Band gap (PBEsol): 4.85 eV, indirect, from a point near k = (0, 0.33, 0) to the zone-boundary point k = (0, 1, 0). The least direct gap is 4.92 eV, at the zone-boundary point k = (0, 1, 0). Here k is in the reciprocal axes of the conventional cell."]}, "run_times": {"this_calculation": ["PBEsol single point (8 atoms, 36 k-points, spin-polarised): 9 s on 4 vCPUs (AMD EPYC).", "PBEsol relaxation (8 atoms, 36 k-points, 9 steps): 13 s on 4 vCPUs (AMD EPYC).", "PBEsol relaxation (8 atoms, 180 k-points, 2 steps): 8 s on 16 vCPUs (AMD EPYC).", "PBEsol single point with band energies, 2 runs (8 atoms, 36 k-points): 5 s (bands at 15 k-points) and 12 s (bands at 69 k-points) on 4 vCPUs (AMD EPYC).", "Together these used 4.7 vCPU-minutes."]}}